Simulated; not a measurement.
{"formula": "CaV2O4", "space_group": "P2_1/c", "property": "core-level shift in X-ray photoemission", "of": {"line": "Ca 2p", "reference": "calcium, in space group 225"}, "method": {"name": "r²SCAN without a U or spin–orbit coupling, with a core electron taken out of one atom in a supercell of 112 atoms, and the valence electrons relaxed (ΔSCF). Our own script subtracts the reference crystal's result", "program": "VASP 6.6.1, with our DFT code and pydefect 0.10.1 for a charged supercell's images", "known_error": "Our only tests on magnets were ten lines of Fe, Co, Ni, NiO, Co₃Sn₂S₂, CuBi₂O₄ and VN (to which r²SCAN gives moments), of which divalent Cu's lay 1.5 eV below the measured one, and the others from 0.7 below to 0.4 above, while in ionic oxides without moments most lines were about 1 eV too high."}, "notes": ["The hole leaves the supercell charged. The screening part includes a correction of +0.33 eV for its periodic images, with the electrons' permittivity of 5.6 to 6.3 that our DFT code gives in PBEsol+U.", "Counted from the valence band's top, as the known error's measurements of such crystals are too, a shift tells as much of that top as of the atom's charge. Counted from the Fermi level, as most spectra are, the line would lie higher by up to that top's real distance from the conduction band. The top is r²SCAN's, whose error differs between kinds of state, so a small shift between two crystals with unlike tops may be the functional's.", "A positive shift is a higher binding energy than the reference's. The initial-state part is from the level's depth in the ground state, and the screening part is positive where the hole is screened less well than in the reference. Satellites, vibrations and surfaces are left out.", "The level's depth is from the crystal's own cell, and the screening part from two runs of the supercell with the same settings, with the hole and without. There the hole's atom is a species of its own, and the others may have softer PAW files.", "The reference was calculated at its measured structure.", "The remaining notes are on the crystal's structure and ground state.", "In our tests on oxides, the gap in r²SCAN with a U missed measured ones by 0.5 eV on average, and was about as often too wide as too narrow.", "r²SCAN+U can choose the wrong magnetic order, or give one to a crystal that really has none.", "With a U, an order of the d orbitals can distort a crystal far more than it really does."], "values": {"binding_energy_from_the_valence_band_top_eV": 345.79, "binding_energy_shift_eV": -0.41, "initial_state_part_eV": -2.34, "screening_part_eV": 1.93, "counted_from": "the valence band's top", "reference_counted_from": "the Fermi level"}, "structure": {"cell": {"a": 3.022, "b": 10.664, "c": 9.205, "beta": 90.95}, "sites": [["Ca", "4e", 0.2388, 0.154, 0.2455], ["V", "4e", 0.2512, 0.1124, 0.5673], ["V", "4e", 0.2543, 0.6042, 0.5803], ["O", "4e", 0.223, 0.2185, 0.9788], ["O", "4e", 0.2495, 0.5722, 0.0807], ["O", "4e", 0.2604, 0.5254, 0.3821], ["O", "4e", 0.2699, 0.6632, 0.7897]], "relaxed_in": "r²SCAN+U (U = 1 eV on V)", "starting_structure": "a measured one from the Crystallography Open Database"}, "ground_state": {"method": "r²SCAN+U", "program": "our DFT code", "energy_above_hull_meV_per_atom": 0, "magnetic_order": "antiferromagnetic"}, "notes_on_the_results": {"notes": ["The spins were started in the crystal's antiferromagnetic order, but without its U. The reference, calcium, is calculated with no moments allowed, so any shift includes what the moments themselves do.", "The remaining notes are on the crystal's structure and ground state.", "The crystal's relaxation began in space group Pnma with 28 atoms in the primitive cell, and didn't keep that symmetry."]}, "run_times": {"this_property": ["Our DFT code, PBEsol+U DFPT permittivity and Born charges with their ground state (56 atoms, 60 k-points, 240-point k-mesh for the field's response in a reduced basis, spin-polarised): 38 min on 32 vCPUs (Intel Xeon).", "pydefect, image-charge correction: 2 s on 4 vCPUs (AMD EPYC).", "Its runs, timed or not, include those on its reference."]}}